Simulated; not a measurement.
{"film": "amorphous In–Ga oxide (In:Ga = 1:2)", "defect": "one added H", "method": "Plane-wave PAW DFT in VASP 6.6.1, with the potentials In_d, Ga_d_GW, Zn, O and H, at 450 eV, in a periodic amorphous cell of about 72 metal atoms, made self-consistent at the one k-point (¼, ¼, ¼). Each run begins with a rough one in PBEsol, which in a charged cell gives a BRMIX warning, as it starts from neutral atoms. Every run is a single point at a structure that r²SCAN relaxed in our DFT code, in a cell that a learned potential had quenched. A defect's structure is a minimum from a search about one site. It needn't be the lowest there, nor its charge the stable one. The cell has one defect for about 100 O, and a uniform background cancels any charge. Its O are matched to the perfect film's by the least movement, which also names any vacant site, and a distance from the defect is from the nearest of that site and its H. r²SCAN and LAK are meta-GGAs, and HSE06 is a screened hybrid. A shift is a core electron's binding energy, as XPS sees it, less its element's mean in the perfect cell. An initial-state shift has no hole, and is that of the depth of r²SCAN's 1s level, for the metals too. A shift with the hole comes from the cost in total energy of taking an electron from one atom's O 1s, In 3d, Ga 2p or Zn 2p shell and out of the cell, while the valence electrons relax, without spin, and the atoms and the other core electrons are held. That cost less the 1s level's depth is set against its mean over eight O, or two atoms of that metal, drawn at random from the perfect cell, and the difference is added to the initial-state shift. A defect's cell is aligned with the perfect one on the levels of the half of the atoms that lie furthest from the defect. The atoms described are any hydroxyl's O, the nearest metal to any H on metal and, where electrons are trapped, the nearby metal or pair of metals whose spheres gain most s electrons in r²SCAN. Beside an H, those must also match the metals that hold the electrons in our DFT code. If that leaves no O or no metal, the most changed one is added, which is that within 4 Å whose 1s level the defect moves most, up or down. In, Ga and Zn count as bonded to O within 2.65, 2.35 and 2.5 Å, and to H within 2.45, 2.2 and 2.25, and H to O within 1.3.", "film's_making": "The film is modelled by 8 cubic, periodic and stoichiometric cells of 180 atoms, with no surface and no hydrogen of their own. A learned potential cooled each from a melt, at 10 K/ps from 1,900 to 700 K, at no pressure. r²SCAN relaxed the cells to zero pressure, though a cube keeps a shear stress of about 1 GPa, and aged them: it put a vacancy (neutral, and +2) or a proton at each O, or a hydride beside each metal atom, relaxed, undid that and relaxed again, and kept any form that was over 0.04 eV lower with no O–O or metal–metal bond. A wider search can still find lower ones. A sputtered or ALD film isn't made so, and its structure may differ.", "known_errors": "An initial-state shift can have the wrong sign beside a defect: in our first 450 or so defects, r²SCAN's hole added 0.4 to 1.0 eV at a hydroxyl, and took 0.3 to 1.0 eV from a metal with trapped electrons, 0.2 ± 0.1 from a hydride's metal and 0.1 ± 0.2 from an O beside a vacancy. Beside a charged defect that was alone, with no free carriers, the shifts would be roughly 0.2 eV higher for each positive charge and lower for each negative one, which can be 100% of them, and that isn't added. The few drawn atoms leave the zero of the shifts with a hole unsure by about 0.04 eV, or 8% of a shift of 0.5 eV. In five defects' cells, a cutoff of 600 eV or four k-points moved r²SCAN's shifts by at most 0.01 eV, or 2% of their mean size. Between gases, such shifts were within about 5% of those of PySCF with all electrons, though each metal had only two or three gases. No larger cell was tried, and no second code has repeated a film.", "lab_check": "Against hydroxyls' measured O 1s shifts in eight crystalline hydroxides and oxyhydroxides, r²SCAN's were 14% (0.16 eV) off on average, mostly too small, which passes our bar of 25%. LAK's and HSE06's were 12% off. In amorphous InGaZnO₄, ZnGa₂O₄ and ZnAl₂O₄, seven separations of O 1s from a metal's line, less the same in that metal's own oxide, were 92% (0.23 eV) off in r²SCAN, which misses that bar, though the sources themselves scatter by 0.1 to 0.3 eV. The shifts of metal–metal bonds in GaSe and InSe had the right sign and were 33% too small, but are too few for a test. No shift at a vacancy or a hydride was checked.", "series": "XPS shifts: added H atoms in amorphous In–Ga oxide (In:Ga = 1:2)", "cell": {"name": "cell 6, site 160", "atoms_with_no_defect": "In24 Ga48 O108", "side_Å": 13.07, "film's_density_g/cm³": 5.82}, "charge": "−1", "hydrogen_is": "H on metal", "atoms_within_4_Å_of_the_defect_or_described_below,_by_their_numbers_in_this_cell,_xyz_in_Å": "H 180: 0.00 0.00 0.00; In 23: 1.32 -1.18 -0.52; In 2: -0.97 0.89 -1.46; O 171: -2.43 -0.28 0.18; O 132: 0.72 -0.08 -2.37; O 164: -0.33 0.87 2.40; O 160: 2.26 1.08 0.58; O 104: -0.31 -2.50 0.55; O 141: 0.02 2.57 -0.50; Ga 42: -2.00 0.75 1.63; Ga 48: -2.07 -2.07 0.23; Ga 47: 1.40 1.35 2.26; O 110: 2.18 -1.81 1.37; Ga 64: 1.86 2.48 -0.62; O 138: -1.98 -0.71 -2.47; O 99: 0.75 -2.60 -2.21; Ga 65: 0.79 -2.81 2.01; Ga 39: -0.56 -1.65 -3.16; O 93: -2.84 2.26 1.01; O 156: 3.26 -1.36 -1.32; O 83: -0.42 2.06 -3.32; O 149: -2.60 2.25 -1.95; Ga 37: 1.25 1.29 -3.52", "about_this_form": ["This form came from a search for H on metal, which usually isn't the lowest at this charge: in r²SCAN a hydroxyl beside a metal–metal bond is often lower."], "atoms": [{"line": "O 1s of atom 132", "is": "the most changed O within 4 Å", "neighbours_(and_how_many_O_each_metal_has)": "Ga at 1.87 Å (5 O), In at 2.15 Å (6 O), Ga at 2.17 Å (5 O), In at 2.23 Å (5 O)", "from_the_defect_Å": 2.48, "in_the_perfect_film": "Ga at 2.00 Å (5 O), In at 2.08 Å (6 O), In at 2.10 Å (6 O)", "moved_from_there_Å": 0.82, "initial-state_shift_in_r²SCAN_eV": -0.76, "of_which_the_change_from_the_perfect_film_eV": -0.62, "shift_with_the_hole_eV": {"r²SCAN": -0.98, "LAK": -1.02, "HSE06": -1.01}}, {"line": "In 3d of atom 23", "is": "the nearest metal to an H on metal", "neighbours": "O at 2.11, 2.17, 2.23, 2.27 and 2.35 Å; H at 1.85 Å; nearest metal Ga at 3.06 Å", "from_the_defect_Å": 1.85, "in_the_perfect_film": "O at 2.07, 2.08, 2.12, 2.21, 2.32 and 2.54 Å; nearest metal Ga at 3.01 Å", "moved_from_there_Å": 0.18, "initial-state_shift_in_r²SCAN_eV": -0.16, "of_which_the_change_from_the_perfect_film_eV": -0.25, "shift_with_the_hole_eV": {"r²SCAN": -0.34, "LAK": -0.33, "HSE06": -0.38}}], "other_atoms_within_4_Å": {"columns": "the atom (and its neighbours), its distance from the defect in Å, its initial-state shift in r²SCAN, and the change in that from the perfect film, in eV", "rows": ["In 2 (6 O and 1 H, was 6 O) 1.97 -0.29 0.11", "O 171 (InGa2) 2.45 -0.02 -0.44", "O 164 (InGa2) 2.57 -0.23 -0.01", "O 160 (Ga3, was InGa3) 2.57 0.57 -0.08", "O 104 (InGa2) 2.58 -0.33 -0.54", "O 141 (InGa2) 2.62 0.10 0.04", "Ga 42 (4 O) 2.69 -0.19 -0.10", "Ga 48 (4 O) 2.94 0.16 -0.35", "Ga 47 (4 O) 2.98 -0.11 0.10", "O 110 (In2Ga) 3.15 -0.75 -0.14", "Ga 64 (4 O) 3.16 0.34 0.07", "O 138 (In2Ga) 3.24 -0.44 -0.25", "O 99 (InGa2) 3.49 -0.16 -0.55", "Ga 65 (4 O) 3.54 -0.28 -0.20", "Ga 39 (5 O, was 4 O) 3.61 -0.29 -0.31", "O 93 (Ga3) 3.76 -0.12 -0.05", "O 156 (InGa2) 3.77 -0.29 -0.09", "O 83 (InGa2) 3.93 -1.09 -0.23", "O 149 (InGa2, was In2Ga2) 3.95 -0.10 -0.09", "Ga 37 (5 O) 3.95 -0.43 -0.29"]}, "initial-state_shifts_in_r²SCAN_of_the_cell's_108_O": {"mean_change_from_the_perfect_film_of_the_13_within_4_Å_eV": -0.23, "greatest_eV": {"here": 0.78, "at_the_same_sites_in_the_perfect_film": 0.97}, "number_over_+0.8_eV": {"here": 0, "at_the_same_sites_in_the_perfect_film": 2}}, "rough_addition_to_the_shifts_beside_the_defect_if_it_were_alone,_with_no_background_or_free_carriers,_as_a_point_charge_in_the_film's_calculated_static_permittivity_eV": -0.2, "mean_seconds_for_one_hole_on_16_vCPUs,_with_the_last_two_starting_from_r²SCAN's_orbitals": {"the start in PBEsol": 242, "r²SCAN": 368, "LAK": 460, "HSE06": 3047}, "run_times": ["r²SCAN ground state, with core levels and field gradients, in VASP, 2 runs (180 to 181 atoms): 742 to 771 s each on 16 vCPUs (AMD EPYC, Intel Xeon).", "single points with a core hole in r²SCAN, then LAK, then HSE06, in VASP, 2 runs (181 atoms): 2,880 to 5,356 s each on 16 vCPUs (AMD EPYC, Intel Xeon).", "LAK ground state, with core levels and field gradients, in VASP (181 atoms): 1,114 s on 16 vCPUs (AMD EPYC).", "HSE06 ground state, with core levels and field gradients, in VASP (181 atoms): 2,620 s on 16 vCPUs (Intel Xeon)."]}